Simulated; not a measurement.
{"formula": "Cs2Cd3Te4", "space_group": "Ibam", "property": "formation and cohesive energy", "units": {"formation energy": "eV per atom", "cohesive energy": "eV per atom"}, "notes": ["The measured volume is a single paper's, mostly at room temperature, and other papers' can differ from it by 1 or 2%.", "These energies are for 0 K, without zero-point motion, and without spin–orbit coupling unless their method names it.", "The starting structure is a measured one from the Crystallography Open Database, with 18 atoms in the primitive cell.", "A method without structure_from relaxed the crystal itself. Its time sums all of its runs on this crystal, with any search of magnetic orders. A method with structure_from starts from that ground state, whose runs its time leaves out, and so does one with relaxed_again_from, which then relaxes the crystal by its own method. Runs on elements and free atoms, which many crystals share, are mostly left out too. Machines differ, so like runs' times can differ severalfold. K-points are counted before symmetry."], "calculated": {"the local density approximation": [{"method": "LDA", "program": "our DFT code", "notes": ["Its PAW files were made for PBE, and in tests two programs' LDA formation energies typically differed by 0.01 eV per atom, and by 0.02 in oxides."], "values": {"formation energy": -0.692}, "volume_above_measured_percent": -4.7, "vCPU_hours": 0.29, "longest_run": "Our DFT code, LDA single point (18 atoms, 24 k-points, spin-polarised): 85 s on 4 vCPUs (Intel Xeon)"}], "GGAs": [{"method": "AM05", "program": "VASP 6.6.1", "values": {"formation energy": -0.694}, "volume_above_measured_percent": 5.0}, {"method": "BLYP", "program": "our DFT code", "values": {"formation energy": -0.798}, "volume_above_measured_percent": 20.5, "vCPU_hours": 0.24, "longest_run": "Our DFT code, BLYP relaxation (18 atoms, 24 k-points, 7 steps): 39 s on 4 vCPUs (AMD EPYC)"}, {"method": "PBE", "program": "VASP 6.6.1", "values": {"formation energy": -0.734}, "volume_above_measured_percent": 9.6}, {"method": "PBE", "program": "our DFT code", "values": {"formation energy": -0.734}, "volume_above_measured_percent": 9.7, "vCPU_hours": 0.37, "longest_run": "Our DFT code, PBE single point (18 atoms, 24 k-points, spin-polarised): 97 s on 4 vCPUs (Intel Xeon)"}, {"method": "PBEsol", "program": "our DFT code", "values": {"formation energy": -0.689}, "volume_above_measured_percent": 0.6, "vCPU_hours": 0.31, "longest_run": "Our DFT code, PBEsol single point (18 atoms, 24 k-points, spin-polarised): 98 s on 4 vCPUs (Intel Xeon)"}, {"method": "PBEsol", "program": "VASP 6.6.1", "values": {"formation energy": -0.688}, "volume_above_measured_percent": 0.6}, {"method": "revPBE", "program": "our DFT code", "values": {"formation energy": -0.758}, "volume_above_measured_percent": 17.1, "vCPU_hours": 0.26, "longest_run": "Our DFT code, revPBE relaxation (18 atoms, 24 k-points, 7 steps): 56 s on 4 vCPUs (Intel Xeon)"}, {"method": "RPBE", "program": "our DFT code", "values": {"formation energy": -0.756}, "volume_above_measured_percent": 19.3, "vCPU_hours": 0.27, "longest_run": "Our DFT code, RPBE single point with band energies (18 atoms, 24 k-points, bands at 16 k-points): 66 s on 4 vCPUs (Intel Xeon)"}], "GGAs with dispersion forces": [{"method": "BEEF-vdW", "program": "VASP 6.6.1", "values": {"formation energy": -0.754}, "volume_above_measured_percent": 12.6}, {"method": "optB86b-vdW", "program": "VASP 6.6.1", "values": {"formation energy": -0.722}, "volume_above_measured_percent": 2.2}, {"method": "optB88-vdW", "program": "VASP 6.6.1", "values": {"formation energy": -0.754}, "volume_above_measured_percent": 4.3}, {"method": "PBE+D3", "program": "our DFT code", "values": {"formation energy": -0.677}, "volume_above_measured_percent": 1.9, "vCPU_hours": 0.31, "longest_run": "Our DFT code, PBE+D3 single point (18 atoms, 24 k-points, spin-polarised): 97 s on 4 vCPUs (Intel Xeon)"}, {"method": "rev-vdW-DF2", "program": "VASP 6.6.1", "values": {"formation energy": -0.712}, "volume_above_measured_percent": 2.9}, {"method": "revPBE+D3", "program": "our DFT code", "values": {"formation energy": -0.625}, "volume_above_measured_percent": 1.5, "vCPU_hours": 0.24, "longest_run": "Our DFT code, revPBE+D3 relaxation (18 atoms, 24 k-points, 6 steps): 48 s on 4 vCPUs (Intel Xeon)"}, {"method": "rVV10", "program": "VASP 6.6.1", "values": {"formation energy": -0.714}, "volume_above_measured_percent": 5.5}, {"method": "vdW-DF-cx", "program": "VASP 6.6.1", "values": {"formation energy": -0.699}, "volume_above_measured_percent": 0.6}, {"method": "vdW-DF2", "program": "VASP 6.6.1", "values": {"formation energy": -0.761}, "volume_above_measured_percent": 16.2}, {"method": "vdW-DF3-opt2", "program": "VASP 6.6.1", "values": {"formation energy": -0.707}, "volume_above_measured_percent": 1.8}], "meta-GGAs": [{"method": "LAK", "program": "VASP 6.6.1", "values": {"formation energy": -0.893}, "volume_above_measured_percent": 11.1}, {"method": "MS2", "program": "VASP 6.6.1", "values": {"formation energy": -0.738}, "volume_above_measured_percent": 3.9}, {"method": "revTPSS", "program": "VASP 6.6.1", "notes": ["In our tests this functional took one or more elements, which it isn't run on, to energies that seem too low by over 0.1 eV per atom. A compound could do the same."], "values": {"formation energy": -0.72}, "volume_above_measured_percent": 4.7}, {"method": "r²SCAN", "program": "our DFT code", "values": {"formation energy": -0.892, "cohesive energy": 2.41}, "volume_above_measured_percent": 6.4, "vCPU_hours": 0.41, "longest_run": "Our DFT code, r²SCAN single point (18 atoms, 24 k-points, spin-polarised): 1.8 min on 4 vCPUs (Intel Xeon)"}, {"method": "r²SCAN", "program": "VASP 6.6.1", "values": {"formation energy": -0.893, "cohesive energy": 2.41}, "volume_above_measured_percent": 6.3}, {"method": "r²SCAN", "program": "ABINIT 10.8.3", "values": {"formation energy": -0.889}, "volume_above_measured_percent": 6.7}, {"method": "r²SCAN+D3", "program": "our DFT code", "values": {"formation energy": -0.871}, "volume_above_measured_percent": 2.9, "vCPU_hours": 0.43, "longest_run": "Our DFT code, r²SCAN+D3 single point (18 atoms, 24 k-points, spin-polarised): 1.9 min on 4 vCPUs (Intel Xeon)"}, {"method": "r²SCAN+D4", "program": "our DFT code", "values": {"formation energy": -0.869}, "volume_above_measured_percent": 4.2, "vCPU_hours": 0.31, "longest_run": "Our DFT code, r²SCAN+D4 single point (18 atoms, 24 k-points, spin-polarised): 1.8 min on 4 vCPUs (Intel Xeon)"}, {"method": "r²SCAN+rVV10", "program": "our DFT code", "values": {"formation energy": -0.872, "cohesive energy": 2.6}, "volume_above_measured_percent": 2.3, "vCPU_hours": 0.25, "longest_run": "Our DFT code, r²SCAN+rVV10 relaxation (18 atoms, 24 k-points, 5 steps): 52 s on 4 vCPUs (Intel Xeon 6975P-C)"}, {"method": "r²SCAN-L", "program": "VASP 6.6.1", "notes": ["In our tests this functional took one or more elements, which it isn't run on, to energies that seem too low by over 0.1 eV per atom. A compound could do the same."], "values": {"formation energy": -0.858}, "volume_above_measured_percent": 5.4}, {"method": "SCAN", "program": "VASP 6.6.1", "values": {"formation energy": -0.823}, "volume_above_measured_percent": 4.7}, {"method": "r²SCAN+rVV10, corrected for spin–orbit coupling", "program": "our DFT code", "structure_from": "r²SCAN+rVV10", "spin_orbit_shift_from": {"formation energy": "r²SCAN+rVV10+SOC in our DFT code"}, "values": {"formation energy": -0.866}, "vCPU_hours": 0.05, "longest_run": "Our DFT code, r²SCAN+rVV10+SOC single point with band energies (18 atoms, 12 k-points, bands at 8 k-points): 45 s on 4 vCPUs (Intel Xeon 6975P-C)"}, {"method": "r²SCAN, corrected for spin–orbit coupling", "program": "our DFT code", "structure_from": "r²SCAN", "spin_orbit_shift_from": {"formation energy": "r²SCAN+SOC in our DFT code"}, "values": {"formation energy": -0.886}, "vCPU_hours": 0.16, "longest_run": "Our DFT code, r²SCAN+SOC single point with band energies (18 atoms, 16 k-points, bands at 8 k-points): 35 s on 16 vCPUs (Intel Xeon)"}], "hybrid functionals": [{"method": "B3LYP", "program": "our DFT code", "values": {"formation energy": -0.908}, "volume_above_measured_percent": 15.9, "vCPU_hours": 2.1, "longest_run": "Our DFT code, B3LYP relaxation (18 atoms, 16 k-points, 7 steps): 2.5 min on 32 vCPUs (AMD EPYC)"}, {"method": "HSE06", "program": "our DFT code", "values": {"formation energy": -0.858}, "volume_above_measured_percent": 7.7, "vCPU_hours": 2.5, "longest_run": "Our DFT code, HSE06 relaxation (18 atoms, 16 k-points, 5 steps): 2.5 min on 32 vCPUs (Intel Xeon)"}, {"method": "HSE06", "program": "VASP 6.6.1", "values": {"formation energy": -0.861}, "volume_above_measured_percent": 7.0}, {"method": "HSE06+D3", "program": "our DFT code", "values": {"formation energy": -0.817}, "volume_above_measured_percent": -2.5, "vCPU_hours": 2.1, "longest_run": "Our DFT code, HSE06+D3 relaxation (18 atoms, 16 k-points, 5 steps): 2.0 min on 32 vCPUs (Intel Xeon)"}, {"method": "HSEsol", "program": "our DFT code", "values": {"formation energy": -0.832}, "volume_above_measured_percent": 1.5, "vCPU_hours": 7.6, "longest_run": "Our DFT code, HSEsol relaxation (18 atoms, 16 k-points, 6 steps): 11 min on 32 vCPUs (AMD EPYC)"}, {"method": "PBE0", "program": "our DFT code", "values": {"formation energy": -0.877}, "volume_above_measured_percent": 7.2, "vCPU_hours": 2.0, "longest_run": "Our DFT code, PBE0 relaxation (18 atoms, 16 k-points, 4 steps): 2.1 min on 32 vCPUs (AMD EPYC)"}, {"method": "r²SCAN0", "program": "our DFT code", "values": {"formation energy": -0.98}, "volume_above_measured_percent": 5.6, "vCPU_hours": 4.0, "longest_run": "Our DFT code, r²SCAN0 relaxation (18 atoms, 16 k-points, 4 steps): 5.6 min on 32 vCPUs (Intel Xeon)"}, {"method": "r²SCANh", "program": "our DFT code", "values": {"formation energy": -0.93}, "volume_above_measured_percent": 6.2, "vCPU_hours": 2.8, "longest_run": "Our DFT code, r²SCANh relaxation (18 atoms, 16 k-points, 4 steps): 3.9 min on 32 vCPUs (Intel Xeon)"}, {"method": "HSE06, corrected for spin–orbit coupling", "program": "our DFT code", "structure_from": "HSE06", "spin_orbit_shift_from": {"formation energy": "r²SCAN+SOC in our DFT code"}, "values": {"formation energy": -0.852}, "vCPU_hours": 1.9, "longest_run": "Our DFT code, HSE06+SOC single point (18 atoms, 16 k-points): 3.4 min on 32 vCPUs (Intel Xeon)"}]}, "without_a_value": [{"methods": ["OFR2 in VASP"], "why": "Our set-up doesn't run it."}]}